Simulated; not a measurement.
{"formula": "In2GaBi", "space_group": "P4/mmm", "property": "relaxed structure and formation energy", "method": {"name": "r²SCAN+rVV10", "program": "dft"}, "notes": ["A learned potential took the relaxation's first steps, and DFT finished it. No distortion of lower symmetry was looked for, except any that an order of spins or orbitals brings, so the crystal may be unstable against one.", "The values with spin–orbit coupling rest on a further run, with no atom moved. All the others leave it out.", "The hull is built from a list of measured and predicted phases of these elements, in the same method. Most of those were relaxed by a learned potential and then loosely by DFT, which in a few left the potential's cell as it was.", "Without spin–orbit coupling, which lowers free atoms of Tl, Pb, Bi and Po, the cohesive energy is too high.", "The states at the Fermi level are averaged over about 0.1 eV.", "The formation energy is relative to fcc In, α-Ga and rhombohedral Bi.", "Our list of phases has no other structure of this formula, so none was compared."], "caution": "Some of these results are doubtful; see the notes after them.", "values": {"formation_energy_eV_per_atom": 0.112, "energy_above_hull_meV_per_atom": 132, "cohesive_energy_eV_per_atom": 2.61, "band_gap_eV": 0.0, "states_at_fermi_level_per_eV_per_atom": 0.48, "unenhanced_sommerfeld_coefficient_mJ_per_K2_per_mol_of_atoms": 1.13, "density_g_per_cm3": 8.2, "volume_Å3_per_atom": 25.74, "magnetic_order": "none", "formation_energy_with_spin_orbit_eV_per_atom": 0.112, "band_gap_with_spin_orbit_eV": 0.0, "states_at_fermi_level_with_spin_orbit_per_eV_per_atom": 0.51, "dimensions_of_bonding": 3, "is_polar": false, "nearest_neighbours_Å": {"Ga–Bi": 3.19, "In–In": 3.19}, "neighbours": {"In": "4 In at 3.19 Å, 4 Ga at 3.39 Å and 4 Bi at 3.39 Å [cuboctahedron]", "Ga": "4 Bi at 3.19 Å and 8 In at 3.39 Å [cuboctahedron]", "Bi": "4 Ga at 3.19 Å and 8 In at 3.39 Å [cuboctahedron]"}, "lowest_mixture_of_other_formulas": [{"formula": "InBi", "space_group": "F-43m", "share_of_atoms": 0.5, "formation_energy_eV_per_atom": -0.04, "structure_is_from": "the Materials Project"}, {"formula": "Ga", "share_of_atoms": 0.25}, {"formula": "In", "share_of_atoms": 0.25}], "energy_above_that_mixture_meV_per_atom": 132}, "structure": {"cell": {"a": 4.509, "c": 5.063}, "sites": [["In", "2e", 0, 0.5, 0.5], ["Ga", "1a", 0, 0, 0], ["Bi", "1c", 0.5, 0.5, 0]], "relaxed_in": "r²SCAN+rVV10", "before_relaxation": {"source": "a calculated one from the Alexandria database", "space_group": "P4/mmm", "cell": {"a": 4.782, "c": 4.768}, "sites": [["In", "2e", 0, 0.5, 0.5], ["Ga", "1a", 0, 0, 0], ["Bi", "1c", 0.5, 0.5, 0]]}}, "notes_on_the_results": {"notes": ["In a separate calculation of its elastic constants at 0 K, a strain lowered the structure's energy, so it came out mechanically unstable. These values are for it undistorted.", "Without a learned potential's first steps, DFT ends in a similar structure, which isn't clearly lower.", "The InBi in the mixture lies 13 meV per atom below a measured form, which is in space group P4/nmm (COD 9008957).", "No lower state came from starting with parallel or opposed spins."], "on_the_method": {"known_error": "On compounds with a large volume per atom in our tests, it missed measured formation enthalpies by 0.06 eV per atom and volumes by 1.7% on average. Its competing phases and elements may have used any of our builds. Put on one zero, their energies agreed within 0.13 meV per atom in nine of ten, but about one magnetic run in fifty ended in another state."}}, "run_times": {"relaxation_and_ground_state": ["The learned potential PET-MAD, first guess at the structure, which DFT may not use (4 atoms): 10 s on 4 vCPUs (Intel Xeon).", "r²SCAN+rVV10 single point, 24 runs: from 5 s (4 atoms, 320 k-points, light settings) to 16 s (8 atoms, 160 k-points, spin-polarised, light settings) on 4 vCPUs (AMD EPYC), summing to 3.5 min.", "r²SCAN+rVV10 relaxation, 4 runs (4 atoms): from 8 s (128 k-points, 4 steps) to 11 s (320 k-points, 6 steps) on 4 vCPUs (AMD EPYC), summing to 38 s.", "r²SCAN+rVV10 relaxation, 2 runs (4 atoms): 14 s (2,016 k-points, 7 steps) and 31 s (2,048 k-points, 15 steps) on 16 vCPUs (AMD EPYC).", "r²SCAN+rVV10 single point with band energies (4 atoms, 432 k-points, bands at 207 k-points): 16 s on 4 vCPUs (AMD EPYC).", "r²SCAN+rVV10 single point with density of states (4 atoms, 1,372 k-points): 17 s on 4 vCPUs (AMD EPYC).", "r²SCAN+rVV10+SOC single point with density of states (4 atoms, 1,372 k-points): 16 s on 16 vCPUs (AMD EPYC).", "Together these used 36 vCPU-minutes."]}}